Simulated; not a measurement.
{"formula": "PdGa2", "space_group": "Fm-3m", "property": "Bader charges", "method": {"name": "r²SCAN, with Bader's analysis of the density", "program": "our DFT code", "known_error": "In our tests on over 100 crystals, our DFT code's and VASP's mean charges of an element differed by 0.01 e in the median, and by about 0.3 e at most, in perchlorates, where our DFT code's match a calculation with all the electrons."}, "notes": ["A Bader charge is not an oxidation state: in a salt it's usually smaller, and in an alloy it also counts how the atoms share the space.", "Our own script averages the atoms' charges, and gives any maximum of the density on a bond between two like atoms of a non-metal or metalloid to those atoms.", "Electrons between the atoms, as in an electride, count as an atom's unless the density has a maximum there."], "caution": "The crystal's structure or ground state is in some doubt; see the notes after the results.", "structure": {"cell": {"a": 5.92}, "sites": [["Pd", "4a", 0, 0, 0], ["Ga", "8c", 0.25, 0.25, 0.25]], "relaxed_in": "r²SCAN", "starting_structure": "a calculated one, made by putting other elements into a structure from the Materials Project or the Crystallography Open Database and relaxing it with the learned potential PET-OMat"}, "values": {"mean_charges_e": {"Pd": -0.96, "Ga": 0.48}, "mean_basin_volumes_Å3": {"Pd": 20.4, "Ga": 15.7}}, "ground_state": {"method": "r²SCAN", "program": "our DFT code", "energy_above_hull_meV_per_atom": 20, "magnetic_order": "none"}, "notes_on_the_results": {"notes": ["The remaining notes are on the crystal's structure and ground state.", "Learned potentials relaxed some other structures of this formula and put them higher, and DFT didn't calculate them, so one may still be lower."]}, "run_times": {"this_property": ["Our DFT code, r²SCAN single point with Bader charges (3 atoms, 16×16×16 k-mesh): 7 s on 4 vCPUs (AMD EPYC)."]}}